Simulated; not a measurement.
{"formula": "Au5Ge2Bi2", "space_group": "C2/m", "property": "orbital make-up of the electronic states", "method": {"name": "r²SCAN, with Löwdin's projections of the states", "program": "our DFT code", "known_error": "In our tests on 61 crystals, our DFT code and VASP agreed within 0.05 eV on a centre and 1 point on a share nine times in ten, but another choice of orbitals often changes a share by 10 to 60% of itself, and typically moves a centre by 0.1 eV, or by 0.3 for an early metal's d and 0.7 for a metal's p."}, "notes": ["Our DFT code projects the states on free atoms' orbitals, made orthogonal by Löwdin's method, and our own script averages over energy, so counts and shares are approximate.", "A shell's centre is the mean energy of the middle 80% of its filled states, over all its element's atoms, and its marks are the means around their 10% and 90% points. Its count includes its share of the bonds, so a formally empty shell has one too.", "Energies are from the Fermi level, and states are counted down to −12 eV, or −17 for Ge 4s, Ge 4p, Bi 6s and Bi 6p. A shell may have gaps between its marks, so its centre is a mean and needn't be a level. Weight in a distant band can pull a mark far out, and the centre too.", "Densities of states are of both spins, and are converged to about 5%, except beside narrow peaks and in dips. Those at the Fermi level are averaged over about 0.1 eV, so beside a steep edge they take in its tail.", "The rest of the states lies in shells that aren't named, such as most elements' outer s, or in no orbital, as between the atoms. Most metals' empty p shells aren't projected on, so their neighbours' counts and shares take in part of that weight.", "These states are calculated without spin–orbit coupling, which would split Au 5d and Bi 6p."], "values": {"filled_shells": {"Au 5d": {"electrons_per_atom": 9.6, "centre_eV": -4.93, "lower_mark_eV": -6.4, "upper_mark_eV": -3.3}, "Ge 4s": {"electrons_per_atom": 1.7, "centre_eV": -8.57, "lower_mark_eV": -10.7, "upper_mark_eV": -1.9}, "Ge 4p": {"electrons_per_atom": 2.9, "centre_eV": -3.85, "lower_mark_eV": -7.1, "upper_mark_eV": -0.7}, "Bi 6s": {"electrons_per_atom": 1.9, "centre_eV": -11.12, "lower_mark_eV": -12.2, "upper_mark_eV": -5.0}, "Bi 6p": {"electrons_per_atom": 3.2, "centre_eV": -3.03, "lower_mark_eV": -6.1, "upper_mark_eV": -0.5}}, "states_at_the_fermi_level_per_eV_per_atom": 0.31, "mean_states_per_eV_per_atom_in_ranges_from_the_fermi_level": {"−1.5 to 0 eV": 0.38, "−0.3 to 0 eV": 0.32, "0 to 0.3 eV": 0.36, "0 to 1.5 eV": 0.43}, "shares_at_the_fermi_level_percent": {"Bi 6p": 38, "Ge 4p": 27, "Au 5d": 15, "Ge 4s": 4, "Bi 6s": 1, "the rest": 15}, "states_at_the_fermi_level_per_eV_per_atom_of_its_element": {"Au 5d": 0.083, "Ge 4s": 0.062, "Ge 4p": 0.37, "Bi 6s": 0.015, "Bi 6p": 0.53}}, "structure": {"cell": {"a": 13.778, "b": 4.555, "c": 7.821, "beta": 119.05}, "sites": [["Au", "2a", 0, 0, 0], ["Au", "4i", 0.178, 0, 0.4178], ["Au", "4i", 0.3877, 0, 0.0532], ["Ge", "4i", 0.3994, 0, 0.7222], ["Bi", "4i", 0.1581, 0, 0.7782]], "relaxed_in": "r²SCAN", "starting_structure": "a calculated one from the Alexandria database"}, "ground_state": {"method": "r²SCAN", "program": "our DFT code", "energy_above_hull_meV_per_atom": 113, "magnetic_order": "none"}, "notes_on_the_results": {"notes": ["Within 1.5 eV of the Fermi level the density of states, per eV and atom and averaged over about 0.1 eV, is highest (0.55) at +1.25 eV. Within 1.5 eV of the Fermi level it is lowest (0.31) at the Fermi level."]}, "run_times": {"this_property": ["Our DFT code, r²SCAN single point with density of states (9 atoms, 320 k-points, 2,560-point k-mesh for the density of states): 56 s on 16 vCPUs (AMD EPYC)."]}}